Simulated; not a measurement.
{"formula": "SrCaPd2Zn", "space_group": "Imm2", "property": "electric field gradients and quadrupole couplings", "method": {"name": "r²SCAN", "program": "our DFT code", "known_error": "In our tests on 74 crystals, 83 quadrupole couplings of various elements lay typically 10% from the measured ones, and within 25% four times in five, though small ones can be far off."}, "notes": ["The gradients are for atoms at rest. Vzz is the tensor's principal value of largest size. A coupling is the size of eQVzz/h, for the isotope's tabulated quadrupole moment Q (Stone, IAEA, INDC(NDS)-0833, 2021).", "The gradient at Pd is what is left of large parts that cancel. In our repeats of gradients over 0.3 × 10²¹ V/m² that passed our other checks, our DFT code's and VASP's sizes differed by over a quarter at 3 of 36 sites of Pd and 12 of 55 of Pt."], "caution": "Some of these results are doubtful; see the notes after them.", "values": {"sites": {"Sr": {"Vzz_1e21_V_per_m2": -4.64, "asymmetry": 0.9, "isotope": "87Sr", "quadrupole_coupling_size_MHz": 34.2, "highest_NQR_line_MHz": 5.31}, "Ca": {"Vzz_1e21_V_per_m2": 2.19, "asymmetry": 0.86, "isotope": "43Ca", "quadrupole_coupling_size_MHz": 2.16, "highest_NQR_line_MHz": 0.427}, "Pd": {"Vzz_1e21_V_per_m2": -11.8, "asymmetry": 0.85, "isotope": "105Pd", "quadrupole_coupling_size_MHz": 188, "highest_NQR_line_MHz": 50.9}, "Zn": {"Vzz_1e21_V_per_m2": 7.4, "asymmetry": 0.74, "Vzz_axis": "along c", "isotope": "67Zn", "quadrupole_coupling_size_MHz": 21.8, "highest_NQR_line_MHz": 6.03}}}, "structure": {"cell": {"a": 4.316, "b": 5.781, "c": 9.06}, "sites": [["Sr", "2a", 0, 0, 0], ["Ca", "2a", 0, 0, 0.3932], ["Pd", "4d", 0, 0.2513, 0.6985], ["Zn", "2b", 0, 0.5, 0.1973]], "relaxed_in": "r²SCAN", "starting_structure": "a calculated one from the Open Quantum Materials Database"}, "ground_state": {"method": "r²SCAN", "program": "our DFT code", "energy_above_hull_meV_per_atom": 8, "magnetic_order": "none"}, "notes_on_the_results": {"notes": ["At Sr, Ca and Pd, a coarser mesh of k-points may change the gradient by up to a quarter, or by 0.04 × 10²¹ V/m² where it is small.", "Where the asymmetry is near 1, Vzz's sign and axis say little."]}, "run_times": {"this_property": ["Our DFT code, r²SCAN single point with electric field gradients (5 atoms, 3,645 k-points): 25 s on 16 vCPUs (AMD EPYC).", "Our DFT code, r²SCAN single point with electric field gradients (5 atoms, 1,944 k-points): 46 s on 4 vCPUs (AMD EPYC).", "Together these used 9.7 vCPU-minutes."]}}